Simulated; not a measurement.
{"formula": "La3Pd2Au3", "space_group": "Cmcm", "property": "electric field gradients and quadrupole couplings", "method": {"name": "r²SCAN", "program": "our DFT code", "known_error": "These runs use's own PAW data, which differ from the ground state's."}, "notes": ["The gradients are for atoms at rest. Vzz is the tensor's principal value of largest size. A coupling is the size of eQVzz/h, for the isotope's tabulated quadrupole moment Q (Stone, IAEA, INDC(NDS)-0833, 2021). A site's number counts its element's sites in the structure's order.", "Spin–orbit coupling is left out, which can move the gradients at and beside Au. In our tests it moved some heavy elements' by next to nothing, and Bi's in Bi₂Se₃ by over half."], "caution": "Some of these results are doubtful; see the notes after them.", "structure": {"cell": {"a": 4.217, "b": 10.676, "c": 17.114}, "sites": [["La", "4c", 0, 0.1601, 0.25], ["La", "8f", 0, 0.4241, 0.101], ["Pd", "8f", 0, 0.2813, 0.6209], ["Au", "4c", 0, 0.8799, 0.25], ["Au", "8f", 0, 0.1283, 0.0333]], "relaxed_in": "r²SCAN", "starting_structure": "a calculated one from the Open Quantum Materials Database"}, "values": {"sites": {"La1": {"Vzz_1e21_V_per_m2": -1.85, "asymmetry": 0.77, "isotope": "139La", "quadrupole_coupling_size_MHz": 9.21, "highest_NQR_line_MHz": 1.85}, "La2": {"Vzz_1e21_V_per_m2": 3.88, "asymmetry": 0.88, "isotope": "139La", "quadrupole_coupling_size_MHz": 19.3, "highest_NQR_line_MHz": 3.8}, "Pd": {"Vzz_1e21_V_per_m2": -10.5, "asymmetry": 0.97, "isotope": "105Pd", "quadrupole_coupling_size_MHz": 167, "highest_NQR_line_MHz": 44.5}, "Au1": {"Vzz_1e21_V_per_m2": -26.5, "asymmetry": 0.0, "Vzz_axis": "along c", "isotope": "197Au", "quadrupole_coupling_size_MHz": 351, "highest_NQR_line_MHz": 175}, "Au2": {"Vzz_1e21_V_per_m2": 10.6, "asymmetry": 0.89, "Vzz_axis": "at 80° to its shortest bond (to Pd)", "isotope": "197Au", "quadrupole_coupling_size_MHz": 141, "highest_NQR_line_MHz": 78.9}}}, "ground_state": {"method": "r²SCAN", "program": "our DFT code", "energy_above_hull_meV_per_atom": 0, "magnetic_order": "none"}, "notes_on_the_results": {"notes": ["By Löwdin's projections in our DFT code, Au1's d orbitals hold 9.58 electrons, and dxy + dx²−y² − (dxz + dyz)/2 − dz² is −0.01, with z along the axis of Vzz; Au2's d orbitals hold 9.64 electrons, and dxy + dx²−y² − (dxz + dyz)/2 − dz² is −0.01, with z along the axis of Vzz. These counts move charge from anions to cations, so they compare only between sites with like neighbours, and to about 0.03 electron. A positive imbalance makes Vzz more positive, but uneven p orbitals, which aren't counted, often outweigh it.", "The gradient at Pd is what is left of large parts that cancel. In our repeats of gradients over 0.3 × 10²¹ V/m² that passed our other checks, our DFT code's and VASP's sizes differed by over a quarter at 3 of 36 sites of Pd.", "The gradient at Au1 and Au2 is less sure than the known error says. Those of linear gold(I) were 11 to 38% too small, and those of square-planar gold(III) up to 1.9 mm/s off, most of all where the measured one is near zero.", "At La1, La2 and Pd, a coarser mesh of k-points may change the gradient by up to a quarter, or by 0.04 × 10²¹ V/m² where it is small.", "Where the asymmetry is near 1, Vzz's sign and axis say little."]}, "run_times": {"this_property": ["Our DFT code, r²SCAN single point with electric field gradients (16 atoms, 576 k-points): 2.8 min on 4 vCPUs (Intel Xeon).", "Our DFT code, r²SCAN single point with electric field gradients on a coarser k-mesh as a check (16 atoms, 288 k-points): 2.2 min on 4 vCPUs (Intel Xeon).", "Our DFT code, r²SCAN single point (16 atoms, 288 k-points): 31 s on 16 vCPUs (AMD EPYC).", "Together these used 28 vCPU-minutes."]}}